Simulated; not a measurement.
{"formula": "Ca2AtBr3", "space_group": "R-3m", "property": "refractive index and optical absorption", "method": {"name": "r²SCAN+rVV10 by independent particles, moved to HSE06's gap, without excitons, local fields, phonons or spin–orbit coupling", "program": "dft", "known_error": "In our tests on 54 crystals with direct gaps over 1.2 eV, it missed the refractive index measured below the gap by 3% on average, while Abbe numbers were about a quarter too high, and absorption near the edge was often only half the measured."}, "notes": ["Local fields would lower the index and the absorption most for light polarised perpendicular to its layers. In our tests on four layered semiconductors, that index less the one within the layers was 0.2 to 0.6 too high, so a large birefringence may be half the real one, and a small one many times too small or of the wrong sign. If p, d or f levels of At form a band edge, spin–orbit coupling mixes them, which can shrink the spread between polarisations.", "The onsets rest on HSE06's gap, which is too narrow in such halides, and leave out excitons, which lower a real edge and so take back part of that error. In our tests on five, that gap lay from 1.5 eV under the measured edge of absorption to 0.3 above it.", "The remaining notes are on the crystal's structure and ground state.", "Nearly all the compounds of At from which the hull is built are copies of like elements' compounds, so a missing competing phase is likelier than usual.", "Spin–orbit coupling, left out unless a result names it, is strong in At. In our r²SCAN tests it raised four astatides' formation energies by 0.2 eV per At atom, lowered KAtF₄'s by as much, and narrowed the astatides' gaps by up to 0.9 eV.", "The gap of a halide in r²SCAN+rVV10 is typically 25 to 35% too narrow, by our tests.", "With spin–orbit coupling a gap in r²SCAN+rVV10 is usually too narrow, so it needn't be nearer the real one than the gap without."], "caution": "Some of these results are doubtful; see the notes after them.", "values": {"refractive_index_at_long_wavelengths": 1.84, "electronic_permittivity": 3.39, "refractive_index_at_589_nm": 1.89, "refractive_index_at_589_nm_by_polarisation": {"across c": 1.89, "along c": 1.88}, "birefringence_at_long_wavelengths": 0.01, "birefringence_at_589_nm": 0.009, "abbe_number": 28, "onset_of_direct_absorption_at_1_per_μm_eV": 4.81, "onset_above_band_gap_eV": 0.09, "onset_of_direct_absorption_at_10_per_μm_eV": 5.39, "direct_absorption_at_589_nm_per_μm": 0, "efficiency_of_an_ideal_solar_cell_0.5_μm_thick_by_direct_absorption_percent": 0.0}, "structure": {"cell": {"a": 8.592, "c": 20.07}, "sites": [["Ca", "3a", 0, 0, 0], ["Ca", "9e", 0.5, 0, 0], ["At", "6c", 0, 0, 0.2331], ["Br", "18h", 0.1649, 0.8351, 0.5913]], "relaxed_in": "r²SCAN+rVV10", "starting_structure": "a guess, made by putting other elements into another crystal's structure, with its cell estimated from like compounds, by learned potentials and a fit to DFT's volumes"}, "ground_state": {"method": "r²SCAN+rVV10", "program": "dft", "energy_above_hull_meV_per_atom": 10, "magnetic_order": "none"}, "notes_on_the_results": {"notes": ["Every transition is moved up by 0.65 eV, which makes the least direct gap 4.72 eV, as in HSE06. That is also its band gap.", "The transition across r²SCAN+rVV10's least direct gap, at Γ, is allowed: its Kane energy 2|p|²/m is 1.63 eV, as a mean over polarisations (0.00 across c and 4.9 along c).", "Some polarisation reaches 1 per μm at 4.73 eV, and at 5.11 eV all of them do, a spread of 0.38 eV. By axis, it is first reached at 5.11 eV across c and 4.73 eV along c.", "Up to 12 eV, the mean ε₂, smoothed by 0.1 eV, has peaks of 6.5 at 7.2 eV and 5.2 at 8.8 eV.", "Spin–orbit coupling, which is left out, narrows the least direct gap by 0.71 eV, and may move the onsets by as much."]}, "run_times": {"this_property": ["HSE06 single point with band energies (12 atoms, 16 k-points, bands at 2 k-points): 26 s on 16 vCPUs (AMD EPYC).", "r²SCAN+rVV10 single point with independent-particle optics, 2 runs (12 atoms, 50 k-points): 70 s (1 k-point for the optics, 54 empty bands) and 12 min (93 empty bands, k·p interpolation between the k-points) on 4 vCPUs (Intel Xeon).", "Together these used 60 vCPU-minutes."]}}